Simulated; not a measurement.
{"formula": "Sr2Ac3PaN6", "space_group": "C2/m", "property": "Bader charges", "method": {"name": "r²SCAN, with Bader's analysis of the density", "program": "our DFT code", "known_error": "In our tests on over 100 crystals, our DFT code's and VASP's mean charges of an element differed by 0.01 e in the median, and by about 0.3 e at most, in perchlorates, where our DFT code's match a calculation with all the electrons."}, "notes": ["A Bader charge is not an oxidation state: in a salt it's usually smaller, and in an alloy it also counts how the atoms share the space.", "Our own script averages the atoms' charges, and gives any maximum of the density on a bond between two like atoms of a non-metal or metalloid to those atoms.", "The values leave out spin–orbit coupling.", "The remaining notes are on the crystal's structure and ground state.", "Few compounds of Pa have been made, so a missing competing phase is likelier than usual.", "With spin–orbit coupling a gap in r²SCAN is usually too narrow, so it needn't be nearer the real one than the gap without."], "values": {"mean_charges_e": {"Sr": 1.45, "Ac": 1.9, "Pa": 2.48, "N": -1.85}, "mean_basin_volumes_Å3": {"Sr": 18.0, "Ac": 23.4, "Pa": 17.6, "N": 17.8}}, "structure": {"cell": {"a": 6.573, "b": 11.4, "c": 6.52, "beta": 109.11}, "sites": [["Sr", "4g", 0, 0.167, 0], ["Ac", "2c", 0, 0, 0.5], ["Ac", "4h", 0, 0.336, 0.5], ["Pa", "2b", 0, 0.5, 0], ["N", "4i", 0.2866, 0, 0.2513], ["N", "8j", 0.2169, 0.3591, 0.2303]], "relaxed_in": "r²SCAN", "starting_structure": "a calculated one from the Alexandria database"}, "ground_state": {"method": "r²SCAN", "program": "our DFT code", "energy_above_hull_meV_per_atom": 33, "magnetic_order": "none"}, "notes_on_the_results": {"notes": ["The remaining notes are on the crystal's structure and ground state.", "At its size, the gap in r²SCAN is typically 20 to 40% too narrow, by our tests, and can be under half the real one."]}, "run_times": {"this_property": ["Our DFT code, r²SCAN single point with Bader charges (12 atoms, 192 k-points): 2.0 min on 4 vCPUs (Intel Xeon)."]}}